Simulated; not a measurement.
{"formula": "Li(O2)4", "space_group": "P2/m", "property": "electric field gradients and quadrupole couplings", "method": {"name": "r²SCAN+rVV10", "program": "dft", "known_error": "In our tests on 74 crystals, none a known magnet or with a U, 83 quadrupole couplings lay typically 10% from the measured ones, but small ones can be far off, and in four salts with nearly degenerate d orbitals Fe's Mössbauer splittings were mostly 1.6 to 3 times too large."}, "notes": ["The gradients are for atoms at rest. Vzz is the tensor's principal value of largest size. A coupling is the size of eQVzz/h, for the isotope's tabulated quadrupole moment Q (Stone, IAEA, INDC(NDS)-0833, 2021). A site's number counts its element's sites in the structure's order.", "The gradients are those of the magnetic state, whose order, uneven filling of the orbitals or slight distortion can give a site a gradient or an asymmetry that the structure's symmetry forbids. Where it makes a site's atoms differ, the largest is given. An NQR line leaves out the hyperfine field of that order, which would split it.", "The remaining notes are on the crystal's structure and ground state.", "r²SCAN+rVV10 can give a metal moments that are too large, or that the real one lacks, and can choose the wrong order."], "caution": "Some of these results are doubtful; see the notes after them.", "values": {"sites": {"Li": {"Vzz_1e21_V_per_m2": -0.12, "asymmetry": 0.57, "Vzz_axis": "at 31° to its shortest bond (to O)", "isotope": "7Li", "quadrupole_coupling_size_MHz": 0.114, "highest_NQR_line_MHz": 0.06}, "O1": {"Vzz_1e21_V_per_m2": 18.2, "asymmetry": 0.59, "isotope": "17O", "quadrupole_coupling_size_MHz": 11.3, "highest_NQR_line_MHz": 3.2}, "O2": {"Vzz_1e21_V_per_m2": 13.7, "asymmetry": 0.0, "isotope": "17O", "quadrupole_coupling_size_MHz": 8.47, "highest_NQR_line_MHz": 2.54}, "O3": {"Vzz_1e21_V_per_m2": 17.2, "asymmetry": 0.22, "isotope": "17O", "quadrupole_coupling_size_MHz": 10.6, "highest_NQR_line_MHz": 3.16}}}, "structure": {"cell": {"a": 4.127, "b": 5.707, "c": 4.862, "beta": 113.87}, "sites": [["Li", "1a", 0, 0, 0], ["O", "2m", 0.3346, 0, 0.4492], ["O", "2n", 0.3407, 0.5, 0.4442], ["O", "4o", 0.3366, 0.2509, 0.9455]], "relaxed_in": "r²SCAN+rVV10", "starting_structure": "a calculated one from the Alexandria database"}, "ground_state": {"method": "r²SCAN+rVV10", "program": "dft", "energy_above_hull_meV_per_atom": 51, "magnetic_order": "antiferromagnetic", "kind_of_order_is_decided_in_this_method": false}, "notes_on_the_results": {"notes": ["At O1, O2 and O3, a coarser mesh of k-points may change the gradient by up to a quarter, or by 0.04 × 10²¹ V/m² where it is small.", "The remaining notes are on the crystal's structure and ground state.", "The crystal's relaxation began in space group P1 with 9 atoms in the primitive cell, and ended within 0.03 Å of the higher symmetry of space group P2/m.", "Another structure of this formula, one from the Materials Project in space group R-3m, lies 7 meV per atom below the crystal.", "The magnetic order is undecided, since the lowest states are too close to rank with confidence.", "The crystal's O₂ or O₃ groups have unpaired electrons, which r²SCAN+rVV10 spreads into a band. The superoxides of K, Rb and Cs are really insulators (Kováčik et al., 2012, arXiv:1206.1423), and this crystal may well be one too."]}, "run_times": {"this_property": ["r²SCAN+rVV10 single point with electric field gradients, 2 runs (18 atoms, spin-polarised): 57 s (420 k-points) and 1.7 min (910 k-points) on 16 vCPUs (AMD EPYC)."]}}